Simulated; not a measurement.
{"material": "ScRu on GaAs(001)", "family": "metallic compounds on III–V and II–VI semiconductors", "design": {"semiconductor": "GaAs", "face": "(001)", "contact": "ScRu"}, "name": "ScRu on GaAs(001)", "semiconductor": "GaAs", "semiconductor_face": "(001)", "contact": "ScRu", "contact_structure": "relaxed from COD 1523180", "contact_space_group": "Pm-3m", "spin": "none, so any magnetic order is left out", "terminating_element": null, "segregated_element": null, "method": "Periodic cells of alternating semiconductor and contact, each with two interfaces and its own orientation of the contact, which takes the strain. The learned potential PET-MAD chose each cell's endings and arrangement. Our DFT code then relaxed all but the semiconductor's middle in r²SCAN (PAW, 480 eV). A barrier joins r²SCAN's Fermi level to the bulk's HSE06 band edges through the electrostatic potential in that middle, with spin–orbit coupling in the valence edge. It and the interface energy are means of the cell's two interfaces. The interface energy is against the bulk semiconductor and the strained contact, whose strain energy is the learned potential's, at the chemical potentials given, and against the pure element for any added atoms. A relaxation has settled once its forces are under 0.12 eV/Å and the next step promises under 0.03 eV, or once they are under 0.35 eV/Å and two steps have gained under 0.03 eV.", "check_against_measurements": {"summary": "This method failed its comparison with measurements on such contacts. Against 47 published barriers of cleanly laid contacts on III–V crystals, nearly all pure metals and two on an antimony-covered face, it was 0.30 eV off (root mean square), and 0.19 eV too low on average. The difference between two contacts on one crystal was 0.22 eV off, which is worse than the 0.17 eV of predicting none, though the difference between two semiconductors under one metal did beat that. These compounds, the ordered alloys and interface energies are unchecked. So these values are this method's, and aren't known to be a real contact's.", "properties": {}}, "notes": ["arsenic's chemical potential is against its layers as r²SCAN relaxed them, which lie much further apart than in grey arsenic", "every interface is clean and at 0 K; the search lets the outer 3 to 4 Å of each crystal mix, which for a reactive metal can take up most or all of the contact, as that may be only 11 Å thick", "the search is short and can miss the lowest arrangement, and the barriers have no image lowering or band bending", "the k-mesh is shifted to leave out the zone's centre, so states at a band's very edge aren't sampled; a negative barrier means that the Fermi level lies in the band, and its size is rough", "VASP supplied the band edges' small steps from the k-mesh to the true extrema, and the spin–orbit shift"], "caution": "Some of these results are doubtful; see the notes after them.", "electron_barrier_eV": 0.28, "hole_barrier_eV": 0.95, "hse06_band_gap_eV": 1.23, "interface_energy_J_per_m2": -0.32, "values_are": "means over the cells", "cells_without_a_result": 0, "barrier_standard_error_eV": 0.14, "barrier_standard_error_is": "from the 0.14 eV by which such a contact's cells usually scatter", "chemical_potentials_against_the_elements_eV": {"Ga": -0.45, "As": -0.45, "Sc": -0.58, "Ru": -0.58}, "cells": [{"contact_face": "(100)", "contact_strains_percent": [-0.7, -0.7], "area_angstrom2": 80.4, "formula": "As45Ga40Ru32Sc42", "electron_barrier_eV": 0.28, "hole_barrier_eV": 0.95, "interface_energy_J_per_m2": -0.32, "k_mesh": [4, 4, 1], "largest_force_eV_per_angstrom": 0.055, "relaxation_settled": true, "thickest_mixed_layer_angstrom": 2.7, "contact_atoms": 74, "contact_atoms_over_3.6_angstrom_from_the_semiconductors": 44, "structure_from_the_learned_potential": {"lattice_angstrom": [[4.01, 8.019, 0.0], [-8.019, 4.01, 0.0], [0.294, 0.268, 39.364]], "species": ["Sc", "Sc", "Sc", "Sc", "Sc", "Sc", "Sc", "Sc", "Ru", "Ru", "Ru", "Ru", "Ru", "Ru", "Ru", "Ru", "As", "Sc", "Sc", "Sc", "Sc", "Sc", "Sc", "Sc", "As", "As", "As", "As", "Sc", "Ga", "Ga", "Ga", "Ga", "Ga", "As", "As", "As", "As", "As", "Ga", "Ga", "Ga", "Ga", "Ga", "As", "As", "As", "As", "As", "Ga", "Ga", "Ga", "Ga", "Ga", "As", "As", "As", "As", "As", "Ga", "Ga", "Ga", "Ga", "Ga", "As", "As", "As", "As", "As", "Ga", "Ga", "Ga", "Ga", "Ga", "As", "As", "As", "As", "As", "Ga", "Ga", "Ga", "Ga", "Ga", "As", "As", "As", "As", "As", "Ga", "Ga", "Ga", "Ga", "Ga", "As", "As", "As", "As", "As", "Ga", "Ga", "Ga", "Ga", "Ga", "Sc", "Sc", "As", "As", "As", "As", "As", "Sc", "Sc", "Sc", "Sc", "Sc", "Sc", "Sc", "Sc", "Ru", "Ru", "Ru", "Ru", "Ru", "Ru", "Ru", "Ru", "Sc", "Sc", "Sc", "Sc", "Sc", "Sc", "Sc", "Sc", "Ru", "Ru", "Ru", "Ru", "Ru", "Ru", "Ru", "Ru", "Sc", "Sc", "Sc", "Sc", "Sc", "Sc", "Sc", "Sc", "Ru", "Ru", "Ru", "Ru", "Ru", "Ru", "Ru", "Ru"], "cartesian_positions_angstrom": [[-4.041, 10.481, -16.428], [-0.06, 8.477, -16.405], [-1.057, 1.481, -16.398], [-6.038, 6.476, -16.372], [0.945, 5.463, -16.344], [-3.046, 7.451, -16.293], [-5.034, 3.488, -16.293], [-2.067, 4.478, -16.238], [2.004, 7.439, -14.77], [-7.077, 4.447, -14.724], [-0.044, 3.468, -14.701], [-2.101, 9.521, -14.701], [-5.0, 8.522, -14.69], [-3.081, 2.484, -14.625], [-1.063, 6.418, -14.58], [-4.058, 5.483, -14.513], [-4.042, 10.564, -13.473], [-0.074, 8.42, -13.352], [-1.083, 1.345, -13.3], [-6.172, 6.486, -13.226], [1.254, 5.515, -13.141], [-3.117, 7.69, -13.08], [-5.244, 3.422, -13.053], [-2.004, 4.422, -13.007], [-0.658, 6.464, -11.646], [-3.321, 2.2, -11.632], [-4.19, 5.73, -11.504], [0.116, 2.283, -11.088], [-3.923, 11.606, -10.693], [-1.791, 9.831, -10.48], [1.961, 5.815, -10.272], [-2.266, 5.974, -9.918], [-5.91, 5.993, -9.739], [-1.887, 2.08, -9.714], [-2.014, 8.066, -8.646], [2.046, 7.897, -8.613], [-6.019, 3.829, -8.58], [2.004, 4.072, -8.477], [-2.025, 4.076, -8.392], [-0.023, 7.978, -7.176], [-3.979, 8.094, -7.116], [-3.997, 11.996, -7.092], [0.021, 4.02, -7.034], [-4.052, 3.992, -7.043], [-4.011, 1.958, -5.702], [-4.021, 6.048, -5.704], [-4.003, 10.032, -5.653], [-0.001, 1.984, -5.688], [0.007, 6.035, -5.676], [2.005, 6.015, -4.253], [-2.005, 2.005, -4.253], [-2.005, 6.015, -4.253], [-2.005, 10.024, -4.253], [-6.015, 6.015, -4.253], [2.005, 8.019, -2.835], [-2.005, 4.01, -2.835], [-2.005, 8.019, -2.835], [-6.015, 4.01, -2.835], [2.005, 4.01, -2.835], [-4.01, 8.019, -1.418], [4.01, 8.019, -1.418], [0.0, 4.01, -1.418], [0.0, 8.019, -1.418], [-4.01, 4.01, -1.418], [-4.01, 10.024, 0.0], [0.0, 2.005, 0.0], [0.0, 6.015, 0.0], [-4.01, 2.005, 0.0], [-4.01, 6.015, 0.0], [-2.005, 6.015, 1.418], [-2.005, 10.024, 1.418], [-6.015, 6.015, 1.418], [2.005, 6.015, 1.418], [-2.005, 2.005, 1.418], [-2.005, 8.019, 2.835], [-6.015, 4.01, 2.835], [2.005, 4.01, 2.835], [2.005, 8.019, 2.835], [-2.005, 4.01, 2.835], [0.0, 4.01, 4.253], [0.0, 8.019, 4.253], [-4.01, 4.01, 4.253], [-4.01, 8.019, 4.253], [0.0, 0.0, 4.253], [0.029, 6.026, 5.699], [-3.99, 2.002, 5.693], [-4.011, 6.024, 5.68], [-4.045, 10.022, 5.677], [-0.015, 1.987, 5.688], [-2.025, 10.081, 7.021], [-1.995, 6.018, 7.066], [-6.026, 6.078, 7.079], [-2.003, 2.04, 7.144], [2.023, 5.92, 7.163], [2.03, 7.959, 8.548], [-1.819, 4.078, 8.525], [-2.207, 8.086, 8.531], [-5.918, 4.029, 8.538], [1.852, 3.933, 8.66], [0.153, 1.212, 9.694], [-0.16, 8.064, 9.768], [-3.775, 4.091, 9.899], [-4.184, 7.558, 10.028], [-0.123, 3.668, 10.407], [-2.332, 10.275, 10.617], [2.238, 7.615, 11.246], [-3.606, 2.02, 11.204], [-3.751, 5.758, 11.725], [-4.655, 9.207, 11.779], [-0.355, 6.741, 11.842], [-7.052, 4.495, 11.985], [-5.819, 6.739, 13.327], [-1.651, 4.76, 13.329], [-4.728, 3.674, 13.398], [-2.697, 7.77, 13.402], [-0.828, 1.811, 13.522], [1.308, 5.701, 13.621], [0.248, 8.792, 13.623], [-3.734, 10.729, 13.77], [-3.744, 5.746, 14.81], [-6.736, 4.779, 14.95], [0.254, 3.724, 14.972], [-0.76, 6.724, 14.976], [-4.737, 8.678, 15.018], [-2.747, 2.797, 15.017], [2.25, 7.774, 15.029], [-1.724, 9.738, 15.048], [-5.747, 6.729, 16.589], [-1.754, 4.756, 16.607], [-4.748, 3.765, 16.624], [-2.754, 7.72, 16.629], [-0.739, 1.744, 16.67], [1.256, 5.733, 16.702], [0.255, 8.749, 16.71], [-3.746, 10.762, 16.75], [-0.759, 6.732, 18.239], [0.252, 3.735, 18.218], [-4.755, 8.729, 18.223], [-3.751, 5.736, 18.216], [-2.752, 2.748, 18.238], [2.259, 7.748, 18.243], [-6.746, 4.75, 18.214], [-1.744, 9.749, 18.236], [-1.752, 4.738, 19.855], [-0.749, 1.739, 19.828], [-5.76, 6.744, 19.812], [-4.754, 3.739, 19.841], [0.249, 8.75, 19.838], [1.251, 5.736, 19.846], [-3.752, 10.752, 19.835], [-2.754, 7.742, 19.842], [-0.765, 6.725, 21.468], [0.248, 3.739, 21.445], [-4.758, 8.731, 21.431], [-3.75, 5.736, 21.466], [-2.76, 2.749, 21.462], [2.247, 7.741, 21.428], [-6.751, 4.746, 21.423], [-1.747, 9.744, 21.447]]}, "structure_relaxed_in_r2scan": {"lattice_angstrom": [[4.01, 8.019, 0.0], [-8.019, 4.01, 0.0], [0.285, 0.28, 39.373]], "species": ["Sc", "Sc", "Sc", "Sc", "Sc", "Sc", "Sc", "Sc", "Ru", "Ru", "Ru", "Ru", "Ru", "Ru", "Ru", "Ru", "As", "Sc", "Sc", "Sc", "Sc", "Sc", "Sc", "Sc", "As", "As", "As", "As", "Sc", "Ga", "Ga", "Ga", "Ga", "Ga", "As", "As", "As", "As", "As", "Ga", "Ga", "Ga", "Ga", "Ga", "As", "As", "As", "As", "As", "Ga", "Ga", "Ga", "Ga", "Ga", "As", "As", "As", "As", "As", "Ga", "Ga", "Ga", "Ga", "Ga", "As", "As", "As", "As", "As", "Ga", "Ga", "Ga", "Ga", "Ga", "As", "As", "As", "As", "As", "Ga", "Ga", "Ga", "Ga", "Ga", "As", "As", "As", "As", "As", "Ga", "Ga", "Ga", "Ga", "Ga", "As", "As", "As", "As", "As", "Ga", "Ga", "Ga", "Ga", "Ga", "Sc", "Sc", "As", "As", "As", "As", "As", "Sc", "Sc", "Sc", "Sc", "Sc", "Sc", "Sc", "Sc", "Ru", "Ru", "Ru", "Ru", "Ru", "Ru", "Ru", "Ru", "Sc", "Sc", "Sc", "Sc", "Sc", "Sc", "Sc", "Sc", "Ru", "Ru", "Ru", "Ru", "Ru", "Ru", "Ru", "Ru", "Sc", "Sc", "Sc", "Sc", "Sc", "Sc", "Sc", "Sc", "Ru", "Ru", "Ru", "Ru", "Ru", "Ru", "Ru", "Ru"], "cartesian_positions_angstrom": [[-4.024, 10.484, -16.416], [-0.046, 8.469, -16.402], [-1.036, 1.483, -16.403], [-6.026, 6.472, -16.383], [0.96, 5.448, -16.359], [-3.027, 7.44, -16.295], [-5.017, 3.486, -16.31], [-2.042, 4.47, -16.251], [2.013, 7.43, -14.77], [-7.055, 4.45, -14.732], [-0.02, 3.471, -14.685], [-2.079, 9.519, -14.688], [-4.982, 8.505, -14.701], [-3.07, 2.46, -14.617], [-1.024, 6.418, -14.588], [-4.046, 5.492, -14.525], [-4.03, 10.576, -13.415], [-0.048, 8.398, -13.321], [-1.052, 1.326, -13.3], [-6.168, 6.485, -13.227], [1.313, 5.517, -13.151], [-3.127, 7.755, -13.057], [-5.226, 3.416, -13.072], [-1.973, 4.428, -13.018], [-0.572, 6.425, -11.551], [-3.307, 2.228, -11.61], [-4.165, 5.759, -11.473], [0.118, 2.168, -11.049], [-3.941, 11.475, -10.727], [-1.705, 9.843, -10.485], [1.828, 5.864, -10.262], [-2.255, 5.986, -9.895], [-5.907, 5.972, -9.729], [-1.873, 2.058, -9.693], [-2.016, 8.086, -8.626], [2.021, 7.9, -8.565], [-6.007, 3.83, -8.544], [1.986, 4.07, -8.493], [-2.024, 4.071, -8.38], [-0.039, 7.982, -7.15], [-3.993, 8.111, -7.128], [-3.997, 12.006, -7.094], [0.025, 4.019, -7.035], [-4.046, 3.993, -7.03], [-4.012, 1.963, -5.676], [-4.021, 6.06, -5.699], [-4.008, 10.041, -5.643], [-0.004, 1.99, -5.673], [0.006, 6.03, -5.659], [2.005, 6.015, -4.253], [-2.005, 2.005, -4.253], [-2.005, 6.015, -4.253], [-2.005, 10.024, -4.253], [-6.015, 6.015, -4.253], [2.005, 8.019, -2.835], [-2.005, 4.01, -2.835], [-2.005, 8.019, -2.835], [-6.015, 4.01, -2.835], [2.005, 4.01, -2.835], [-4.01, 8.019, -1.418], [4.01, 8.019, -1.418], [0.0, 4.01, -1.418], [0.0, 8.019, -1.418], [-4.01, 4.01, -1.418], [-4.01, 10.024, 0.0], [0.0, 2.005, 0.0], [0.0, 6.015, 0.0], [-4.01, 2.005, 0.0], [-4.01, 6.015, 0.0], [-2.005, 6.015, 1.418], [-2.005, 10.024, 1.418], [-6.015, 6.015, 1.418], [2.005, 6.015, 1.418], [-2.005, 2.005, 1.418], [-2.005, 8.019, 2.835], [-6.015, 4.01, 2.835], [2.005, 4.01, 2.835], [2.005, 8.019, 2.835], [-2.005, 4.01, 2.835], [0.0, 4.01, 4.253], [0.0, 8.019, 4.253], [-4.01, 4.01, 4.253], [-4.01, 8.019, 4.253], [0.0, 0.0, 4.253], [0.036, 6.025, 5.681], [-3.998, 1.994, 5.666], [-3.997, 6.023, 5.657], [-4.05, 10.024, 5.66], [-0.012, 1.985, 5.675], [-2.031, 10.055, 7.006], [-1.986, 5.994, 7.057], [-6.005, 6.066, 7.06], [-2.015, 2.037, 7.126], [2.021, 5.923, 7.169], [2.018, 7.974, 8.532], [-1.794, 4.062, 8.499], [-2.208, 8.076, 8.49], [-5.889, 3.993, 8.483], [1.824, 3.921, 8.621], [0.179, 1.189, 9.59], [-0.183, 8.089, 9.78], [-3.754, 4.085, 9.866], [-4.206, 7.595, 9.984], [-0.122, 3.624, 10.436], [-2.318, 10.286, 10.629], [2.248, 7.618, 11.245], [-3.592, 2.049, 11.209], [-3.769, 5.792, 11.625], [-4.646, 9.223, 11.762], [-0.366, 6.761, 11.832], [-7.107, 4.511, 11.921], [-5.822, 6.732, 13.367], [-1.666, 4.781, 13.357], [-4.765, 3.688, 13.424], [-2.715, 7.794, 13.447], [-0.831, 1.812, 13.551], [1.305, 5.715, 13.618], [0.229, 8.799, 13.621], [-3.755, 10.76, 13.765], [-3.754, 5.76, 14.881], [-6.746, 4.796, 15.0], [0.247, 3.744, 14.98], [-0.764, 6.743, 15.008], [-4.75, 8.698, 15.046], [-2.766, 2.82, 15.006], [2.241, 7.787, 15.054], [-1.742, 9.764, 15.066], [-5.758, 6.748, 16.632], [-1.754, 4.765, 16.638], [-4.749, 3.773, 16.659], [-2.757, 7.742, 16.668], [-0.75, 1.763, 16.694], [1.252, 5.748, 16.716], [0.249, 8.769, 16.722], [-3.751, 10.773, 16.762], [-0.758, 6.748, 18.255], [0.25, 3.749, 18.241], [-4.757, 8.75, 18.241], [-3.751, 5.751, 18.239], [-2.754, 2.754, 18.256], [2.259, 7.759, 18.256], [-6.753, 4.759, 18.237], [-1.749, 9.764, 18.257], [-1.75, 4.746, 19.869], [-0.748, 1.745, 19.843], [-5.755, 6.749, 19.826], [-4.752, 3.749, 19.861], [0.251, 8.754, 19.851], [1.252, 5.743, 19.86], [-3.749, 10.763, 19.866], [-2.754, 7.747, 19.864], [-0.759, 6.737, 21.487], [0.255, 3.743, 21.459], [-4.752, 8.741, 21.457], [-3.744, 5.745, 21.484], [-2.755, 2.754, 21.487], [2.247, 7.754, 21.457], [-6.748, 4.762, 21.449], [-1.741, 9.75, 21.476]]}}], "notes_on_the_results": {"notes": ["in cell 1 the two interfaces together are rich in the semiconductor's anions, as the search could choose among a face's endings and add atoms; a real contact with fewer to draw on could have another barrier", "the chemical potentials given are in the middle of the range that the two crystals allow; the search could add or remove atoms at those, as if from a reservoir, and the interface energy includes what that gained; had the two crystals been their only source, with pure elements left over, the same cells would give about 0.5 J/m², or less if those elements reacted in turn", "in its cell the two crystals have mixed, so the interface isn't abrupt: the barrier there is that of the mixed layer found, and not of the contact's own crystal and face, and the interface energy includes the heat of that reaction, as far as this thin cell and short search let it go", "the calculated gap is 0.2 to 0.4 eV narrower than the measured one"]}, "run_times": ["structure search with the learned potential PET-MAD, 3 runs (153 to 165 atoms): 449 to 633 s each on 16 vCPUs (AMD EPYC, Intel Xeon).", "r²SCAN relaxation in our DFT code (159 atoms): 311 s on 16 vCPUs (AMD EPYC).", "r²SCAN single point in our DFT code (159 atoms): 508 s on 60 vCPUs (AMD EPYC)."]}